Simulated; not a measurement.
{"formula": "YAsO4", "space_group": "I4_1/amd", "property": "relaxed structure and ground state", "method": {"name": "r²SCAN", "program": "VASP 6.6.1", "in_general": "The crystal is relaxed with density functional theory in VASP, a plane-wave PAW code, using r²SCAN, a meta-GGA functional, with spin. DFT starts from a learned potential's guess (PET-MAD or PET-OMat) where that lies near the starting structure, and from the starting structure too where the guess goes far. A few collinear magnetic orders are tried wherever a moment survives, and the relaxation keeps the starting symmetry unless such an order lowers it. All this is at 0 K, for perfectly ordered crystals, without zero-point energy, spin–orbit coupling, a Hubbard U or long-range dispersion forces. VASP gives the energies, forces and stresses, and our own optimiser moves the atoms and the cell, with the stress corrected for the finite cutoff."}, "values": {"volume_Å3_per_atom": 13.12, "density_g_per_cm3": 4.81, "formation_energy_eV_per_atom": -2.61, "cohesive_energy_eV_per_atom": 5.65, "band_gap_eV": 4.77, "least_direct_gap_eV": 4.77, "magnetic_order": "none"}, "structure": {"origin_choice": 2, "cell": {"a": 7.07, "c": 6.301}, "sites": [["Y", "4a", 0, 0.75, 0.125], ["As", "4b", 0, 0.25, 0.375], ["O", "16h", 0, 0.0687, 0.2007]], "relaxed_in": "r²SCAN", "starting_structure": "a calculated one from the Materials Project", "before_relaxation": {"space_group": "I4_1/amd", "origin_choice": 2, "cell": {"a": 7.068, "c": 6.311}, "sites": [["Y", "4a", 0, 0.75, 0.125], ["As", "4b", 0, 0.25, 0.375], ["O", "16h", 0, 0.0682, 0.2]]}}, "notes_on_the_results": {"notes": ["Relaxed YAsO₄: space group I4_1/amd, 12 atoms in the primitive cell, 13.12 Å³ per atom, 4.81 g/cm³", "Neighbours: Y has 8 O (4 at 2.30 and 4 at 2.42 Å). As has 4 O at 1.69 Å [AsO₄ tetrahedron, angles 99 to 115°]. O has 1 As at 1.69 Å and 2 Y at 2.30 and 2.42 Å. The shortest Y–Y distance is 3.87 Å.", "Formation energy: −2.610 eV per atom, from hcp Y (space group P6_3/mmc, ferromagnetic in r²SCAN, unlike the real metal; the moments lower it by about 40 meV per atom), black As (space group Cmce, not its usual form) and O₂ molecules.", "Magnetism: no moments survive from a start with parallel spins.", "Band gap (r²SCAN): 4.77 eV, direct, at Γ."]}, "run_times": {"this_calculation": ["VASP, r²SCAN single point, 2 runs (12 atoms): 2.2 min (5×5×5 k-mesh) and 3.4 min (3×3×3 k-mesh, spin-polarised, light settings) on 4 vCPUs.", "The learned potential PET-OMat, finite-difference Hessian to precondition DFT's relaxation (12 atoms): 10 s on 4 vCPUs (AMD EPYC).", "VASP, r²SCAN relaxation (12 atoms, 3×3×3 k-mesh, 2 steps): 2.7 min on 4 vCPUs (AMD EPYC).", "VASP, r²SCAN single point with band energies (12 atoms, 4×4×4 k-mesh, bands at 79 k-points): 5.4 min on 4 vCPUs (Intel Xeon).", "Together these used 55 vCPU-minutes."]}}